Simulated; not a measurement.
{"formula": "Y5Sn3P", "space_group": "P6_3/mcm", "property": "band gap", "method": {"name": "HSE06, without phonons or spin–orbit coupling, but for the values that name the coupling", "program": "dft", "known_error": "In our tests HSE06 closed several narrow gaps, of up to 0.3 eV, and an optical one of 0.75 eV. A zero can also be false where the real crystal has a lower symmetry."}, "caution": "The crystal's structure or ground state is in some doubt; see the notes after the results.", "structure": {"cell": {"a": 9.03, "c": 6.833}, "sites": [["Y", "4d", "1/3", "2/3", 0], ["Y", "6g", 0.2385, 0, 0.25], ["Sn", "6g", 0.598, 0, 0.25], ["P", "2b", 0, 0, 0]], "relaxed_in": "r²SCAN", "starting_structure": "a guess, made by putting other elements into another crystal's structure, and relaxing or resizing it with learned potentials"}, "values": {"band_gap_eV": 0.0, "band_gap_with_spin_orbit_eV": 0.0}, "ground_state": {"method": "r²SCAN", "program": "dft", "energy_above_hull_meV_per_atom": 0, "band_gap_eV": 0.0, "band_gap_with_spin_orbit_eV": 0.0, "magnetic_order": "none"}, "notes_on_the_results": {"notes": ["The bands touch, cross or nearly do, so any gap is under 0.05 eV.", "The band edges aren't followed once the gap has closed, so how far the bands overlap or have crossed is unknown.", "When HSE06 is made self-consistent with spin–orbit coupling, any gap is still under 0.05 eV.", "The remaining notes are on the crystal's structure and ground state.", "The ground state's bands, in r²SCAN, touch or overlap only slightly, and that functional can close a real gap."]}, "run_times": {"this_property": ["HSE06 single point with band energies (18 atoms, 36 k-points, bands at 4 k-points): 56 s on 16 vCPUs (AMD EPYC).", "HSE06+SOC single point with band energies (18 atoms, 36 k-points, bands at 1 k-point): 5.6 min on 16 vCPUs (AMD EPYC).", "Together these used 1.7 vCPU-hours."]}}